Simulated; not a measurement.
{"formula": "C10H10Cl2N2O", "space_group": "P-1", "property": "orbital make-up of the electronic states", "method": {"name": "r²SCAN+rVV10, with Löwdin's projections of the states", "program": "our DFT code", "known_error": "In our tests on 61 crystals, our DFT code and VASP agreed within 0.05 eV on a centre and 1 point on a share nine times in ten, but another choice of orbitals often changes a share by 10 to 60% of itself, and typically moves a centre by 0.1 eV, or by 0.3 for an early metal's d and 0.7 for a metal's p."}, "notes": ["Our DFT code projects the states on free atoms' orbitals, made orthogonal by Löwdin's method, and our own script averages over energy, so counts and shares are approximate.", "A shell's centre is the mean energy of the middle 80% of its filled states, over all its element's atoms, and its marks are the means around their 10% and 90% points. Its count includes its share of the bonds, so a formally empty shell has one too.", "What a shell has below the lowest energy that is counted, as in the 2s bands of N, O and F, is left out, so its count can be short.", "Energies are from the valence-band top, and states are counted down to −12 eV. A shell may have gaps between its marks, so its centre is a mean and needn't be a level. Weight in a distant band can pull a mark far out, and the centre too.", "The shares of the highest filled and the lowest empty state are means over any states that are degenerate with them. Those within 0.3 eV can differ, since a flatter band nearby can outweigh that state.", "The rest of the states lies in shells that aren't named, such as most elements' outer s, or in no orbital, as between the atoms.", "The remaining notes are on the crystal's structure and ground state.", "In a crystal of molecules, the gap in r²SCAN+rVV10 was typically 35 to 45% narrower than by G₀W₀ in our tests."], "values": {"filled_shells": {"C 2p": {"electrons_per_atom": 2.7, "centre_eV": -4.8, "lower_mark_eV": -8.8, "upper_mark_eV": -1.0}, "H 1s": {"electrons_per_atom": 0.6, "centre_eV": -5.12, "lower_mark_eV": -9.1, "upper_mark_eV": -3.0}, "O 2p": {"electrons_per_atom": 4.6, "centre_eV": -3.18, "lower_mark_eV": -6.7, "upper_mark_eV": -0.4}, "N 2p": {"electrons_per_atom": 3.4, "centre_eV": -4.84, "lower_mark_eV": -9.7, "upper_mark_eV": -0.4}, "Cl 3p": {"electrons_per_atom": 5.1, "centre_eV": -3.18, "lower_mark_eV": -6.4, "upper_mark_eV": -1.4}}, "shares_within_0.3_eV_of_the_valence_band_top_percent": {"N 2p": 46, "C 2p": 27, "O 2p": 18, "H 1s": 6, "Cl 3p": 1, "the rest": 1}, "shares_within_0.3_eV_of_the_conduction_band_bottom_percent": {"C 2p": 74, "O 2p": 7, "N 2p": 5, "H 1s": 4, "Cl 3p": 2, "the rest": 8}, "shares_of_the_highest_filled_state_percent": {"N 2p": 48, "C 2p": 25, "O 2p": 19, "H 1s": 6, "Cl 3p": 1, "the rest": 1}, "shares_of_the_lowest_empty_state_percent": {"C 2p": 76, "O 2p": 6, "H 1s": 4, "N 2p": 4, "Cl 3p": 2, "the rest": 8}}, "structure": {"cell": {"a": 7.278, "b": 8.115, "c": 9.701, "alpha": 71.14, "beta": 79.95, "gamma": 87.8}, "sites": [["C", "2i", 0.0613, 0.2741, 0.4677], ["C", "2i", 0.1204, 0.8136, 0.5168], ["C", "2i", 0.1364, 0.4022, 0.3202], ["C", "2i", 0.1756, 0.0711, 0.0785], ["C", "2i", 0.2068, 0.8967, 0.0955], ["C", "2i", 0.2382, 0.1944, 0.9425], ["C", "2i", 0.2988, 0.8456, 0.9784], ["C", "2i", 0.3259, 0.1484, 0.8211], ["C", "2i", 0.3555, 0.9718, 0.8427], ["C", "2i", 0.4012, 0.2873, 0.6791], ["H", "2i", 0.0605, 0.3909, 0.2366], ["H", "2i", 0.1106, 0.8897, 0.5926], ["H", "2i", 0.1036, 0.1114, 0.1694], ["H", "2i", 0.1198, 0.535, 0.3246], ["H", "2i", 0.1674, 0.8989, 0.4046], ["H", "2i", 0.1595, 0.8001, 0.2016], ["H", "2i", 0.2272, 0.7162, 0.5476], ["H", "2i", 0.2849, 0.3861, 0.285], ["H", "2i", 0.3279, 0.7098, 0.9923], ["H", "2i", 0.3551, 0.426, 0.4739], ["O", "2i", 0.4532, 0.6331, 0.3317], ["N", "2i", 0.1397, 0.2364, 0.5828], ["N", "2i", 0.3047, 0.3232, 0.5668], ["Cl", "2i", 0.2055, 0.4134, 0.9226], ["Cl", "2i", 0.4711, 0.9094, 0.6957]], "relaxed_in": "r²SCAN+rVV10", "starting_structure": "a measured one from the Crystallography Open Database"}, "ground_state": {"method": "r²SCAN+rVV10", "program": "our DFT code", "energy_above_hull_meV_per_atom": 336, "magnetic_order": "none"}, "run_times": {"this_property": ["Our DFT code, r²SCAN+rVV10 single point with density of states (50 atoms, 48 k-points, 384-point k-mesh for the density of states): 2.1 min on 16 vCPUs (AMD EPYC)."]}}